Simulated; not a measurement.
{"conductor": "Ta (bcc)", "boundary": "Σ13 (320)[001] symmetric tilt boundary", "disorientation_deg": 22.6, "series": ["The resistance of grain boundaries in Ta (bcc): symmetric tilt about [001]", "The resistance of the Σ13 (320)[001] symmetric tilt boundary in cubic conductors"], "method": "Landauer transmission at zero bias between two semi-infinite perfect crystals, from plane-wave PAW DFT in our DFT code, in r²SCAN, PBEsol, LAK (the meta-GGA of Lebeda, Aschebrock and Kümmel) and PBEsol+SOC (with spin–orbit coupling), all on one structure. The junction's potential comes from a slab of 122 atoms, with about 15 Å or more of each crystal, k-points that span 38 Å or more, a Gaussian smearing of 0.1 eV and no search for lower electronic states. Each crystal's potential comes from a bulk run of its own. The plane waves fade out smoothly around 330 eV in r²SCAN, 300 eV in PBEsol, 570 eV in LAK and 300 eV in PBEsol+SOC. The conductance per area, G, is averaged over the electrons' energies at 300 K, with the atoms at rest, and is summed over 371 inequivalent k-points in r²SCAN, which the program refined. With G₁ and G₂ the perfect crystals' ballistic conductances, the specific resistance is 1/G − (1/G₁ + 1/G₂)/2, a formula that takes the arriving electrons' directions to be randomised. 1 fΩ m² is 10⁻¹⁵ Ω m². In r²SCAN, PBEsol, LAK and PBEsol+SOC we left out the program's second self-consistent run, at 300 K and on refined k-points.", "structure_found_by": "The clean boundary is flat, ordered and at 0 K. 2,957 trials on interatomic potentials, ranked by the learned potential PET-MAD, proposed its forms. r²SCAN relaxed the best in a periodic bicrystal, whose boundaries are about 14 Å apart, and this is the lowest that ended soundly, or the simplest that ties with it. It was then set between two perfect crystals at r²SCAN's lattice, which were held at the offset of that bicrystal's grains, and r²SCAN relaxed the 26 Å between them again, in a slab with about 7 Å or more of each.", "tests": "On 15 ordered grain boundaries in 11 conductors, 25 Å of each crystal in the slab changed the resistance by at most 0.5%. Relaxing a region about 10 Å thicker around each of those boundaries changed its resistance by at most 2%. As a second code, SIESTA with TBtrans repeated 200 of our smaller ordered boundaries in PBEsol, on the same structures and by the same formula. Of those, 95 had a guest, and 183 were drawn at random. It gave no result on 2 more. Our DFT code's whole resistance differed from SIESTA's by a median 1.3%, and by at most 20%.", "lab_check": "This method missed its lab check. As a share of what measured polycrystals show for each boundary crossed, which is itself uncertain by up to twofold, the median resistance of clean coincidence boundaries was about 90% in Al, 20% in Cu and 20% in Ni. Against less certain measurements it was about 50% in Au and 80% in Mo. Aluminium's coherent twin resisted 9 times as much as in its one measurement, in each of two programs. Earlier studies by this method missed too, as real boundaries in bulk metals resisted more than the calculated ones.", "results": {"r²SCAN": {"specific_resistance_fOhm_m2": 0.601, "conductance_per_fOhm_m2": 0.847, "perfect_crystal's_ballistic_conductance_per_fOhm_m2": 1.73, "percent_of_channels_reflected": 50.9, "program's_estimate_of_the_k_sum's_error_in_the_conductance_percent": 0.7}, "PBEsol": {"specific_resistance_fOhm_m2": 0.566, "conductance_per_fOhm_m2": 0.8846, "perfect_crystal's_ballistic_conductance_per_fOhm_m2": 1.77, "percent_of_channels_reflected": 50.1, "program's_estimate_of_the_k_sum's_error_in_the_conductance_percent": 0.8}, "LAK": {"specific_resistance_fOhm_m2": 0.655, "conductance_per_fOhm_m2": 0.7914, "perfect_crystal's_ballistic_conductance_per_fOhm_m2": 1.64, "percent_of_channels_reflected": 51.8, "program's_estimate_of_the_k_sum's_error_in_the_conductance_percent": 0.8}, "PBEsol+SOC": {"specific_resistance_fOhm_m2": 0.577, "conductance_per_fOhm_m2": 0.8737, "perfect_crystal's_ballistic_conductance_per_fOhm_m2": 1.76, "percent_of_channels_reflected": 50.4, "program's_estimate_of_the_k_sum's_error_in_the_conductance_percent": 0.9}}, "range_across_methods_as_percent_of_their_mean": 14.8, "resistivity_that_one_such_boundary_across_a_line_every_10_nm_would_add_uOhm_cm": {"r²SCAN": 6.01, "PBEsol": 5.66, "LAK": 6.55, "PBEsol+SOC": 5.77}, "copper_calculated_likewise": {"boundary": "Σ5 (210)[001] symmetric tilt boundary", "specific_resistance_fOhm_m2": {"r²SCAN": 0.142, "PBEsol": 0.14, "LAK": 0.146}, "this_boundary's_over_that": {"r²SCAN": 4.2, "PBEsol": 4.0, "LAK": 4.5}}, "the_boundary": {"about": "In r²SCAN, for the clean boundary in the periodic bicrystal. A bond joins atoms within 3.99 Å. An atom is disturbed if its neighbours lie, as a root mean square, over a tenth of the shortest bond from their places in either grain.", "lattice_constants_A": [3.305, 3.305, 3.305], "energy_J_m2": 1.253, "excess_volume_A3_per_A2": 0.18, "repeat's_area_A2": 39.4, "the_boundary's_plane_is": "no mirror or glide plane", "disturbed_atoms_per_nm2": 30.5, "net_bonds_missing_per_nm2": 2.5, "shortest_distances_A": {"bicrystal": {"Ta–Ta": 2.61}, "bulk": {"Ta–Ta": 2.86}}}, "its_electrons": {"method": "r²SCAN", "percent_reflected_at_0.15_eV_below_the_Fermi_level_at_it_and_0.15_eV_above": [52, 51, 51], "least_and_most_Bader_charge_e": {"between_the_crystals": {"Ta": [-0.13, 0.09]}, "in_the_lower_crystal": {"Ta": 0.0}}}, "structure": {"repeat_in_the_plane_A": [[3.3048, 0.0, 0.0], [0.0, 11.9157, 0.0]], "lower_crystal": {"fills_the_heights_below_A": 0.85, "vectors_A": [[3.3048, 0.0, 0.0], [0.0, 11.9157, 0.0], [-1.6524, 2.2915, 0.4583]], "atoms_A": [["Ta", 1.978, 3.558, 7.036]]}, "atoms_between_A": [["Ta", 0.324, 9.523, 1.074], ["Ta", 1.974, 11.814, 1.535], ["Ta", 0.32, 2.191, 1.998], ["Ta", 1.976, 4.48, 2.468], ["Ta", 0.327, 6.771, 2.912], ["Ta", 1.98, 9.07, 3.368], ["Ta", 0.322, 11.366, 3.822], ["Ta", 1.968, 1.739, 4.295], ["Ta", 0.315, 4.018, 4.772], ["Ta", 1.977, 6.299, 5.198], ["Ta", 0.331, 8.609, 5.649], ["Ta", 1.982, 10.909, 6.112], ["Ta", 0.317, 1.284, 6.592], ["Ta", 1.951, 3.554, 7.1], ["Ta", 0.306, 5.825, 7.499], ["Ta", 1.982, 8.15, 7.9], ["Ta", 0.36, 10.453, 8.412], ["Ta", 1.996, 0.836, 8.851], ["Ta", 0.265, 3.094, 9.461], ["Ta", 1.901, 5.356, 9.81], ["Ta", 0.311, 7.712, 10.101], ["Ta", 2.093, 10.015, 10.76], ["Ta", 0.445, 0.396, 11.059], ["Ta", 1.818, 2.698, 11.914], ["Ta", 0.128, 4.962, 12.147], ["Ta", 1.861, 7.322, 12.255], ["Ta", 0.688, 9.708, 13.182], ["Ta", 2.388, 0.145, 13.293], ["Ta", 3.262, 7.24, 14.454], ["Ta", 1.607, 4.856, 14.485], ["Ta", 3.212, 2.573, 14.596], ["Ta", 1.091, 0.202, 15.566], ["Ta", 2.741, 9.807, 15.77], ["Ta", 1.394, 7.477, 16.635], ["Ta", 3.102, 5.124, 16.813], ["Ta", 1.405, 2.87, 17.119], ["Ta", 2.921, 0.595, 17.772], ["Ta", 1.257, 10.217, 18.159], ["Ta", 2.982, 7.92, 18.786], ["Ta", 1.365, 5.569, 19.139], ["Ta", 3.012, 3.3, 19.513], ["Ta", 1.324, 1.039, 20.023], ["Ta", 2.961, 10.669, 20.494], ["Ta", 1.319, 8.372, 20.997], ["Ta", 2.984, 6.053, 21.434], ["Ta", 1.341, 3.771, 21.845], ["Ta", 2.989, 1.492, 22.321], ["Ta", 1.327, 11.123, 22.796], ["Ta", 2.973, 8.829, 23.262], ["Ta", 1.324, 6.526, 23.725], ["Ta", 2.983, 4.237, 24.156], ["Ta", 1.333, 1.952, 24.621], ["Ta", 2.982, 11.579, 25.082], ["Ta", 1.325, 9.281, 25.548], ["Ta", 2.977, 6.982, 26.011], ["Ta", 1.326, 4.693, 26.461]], "upper_crystal": {"fills_the_heights_above_A": 26.692, "vectors_A": [[-3.3048, 0.0, 0.0], [0.0, -11.9157, 0.0], [1.6524, -2.2915, 0.4583]], "atoms_A": [["Ta", 1.327, 8.358, 20.963]]}}, "run_times": ["r²SCAN relaxation between two leads, in our DFT code (86 atoms): 17 s on one H100.", "r²SCAN transmission in our DFT code (122 atoms): 105 s on one H100.", "PBEsol transmission in our DFT code (122 atoms): 114 s on one H100.", "LAK transmission in our DFT code (122 atoms): 149 s on one H100.", "PBEsol+SOC transmission in our DFT code (122 atoms): 578 s on one H100."]}